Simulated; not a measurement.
{"formula": "BaSr3Pu2N6", "space_group": "C2/m", "property": "magnetic ground state among collinear orders", "method": {"name": "r²SCAN", "program": "dft", "known_error": "On compounds of Ce, Yb and the actinides in our tests, it told rightly whether a magnet has a net moment or is an antiferromagnet in 29 of 41, and gave moments to 30 of 43 that have no magnetic order."}, "notes": ["The moments are spins alone, and a site's is that within a sphere whose radius is about 0.4 of its atom's shortest bond.", "A label such as N1 counts that element's sites, in the structure's order.", "The values with spin–orbit coupling rest on a further run, with no atom moved and the spins started along c. All the others leave it out. A small change in an actinide's spin doesn't show that the coupling matters little.", "A partly filled 5f shell has several states in r²SCAN, and a calculation can end in one that is up to 0.1 eV per atom above the lowest, with another gap and another ranking of the magnetic orders.", "The moments on plutonium are the spins alone, without the orbital moment, which opposes the spin and is usually as large or larger. The real moments on plutonium, and their order, may be quite different, or they may vanish.", "r²SCAN puts the filled 5f levels of plutonium too high and the empty ones too low, so the real gap may be much wider than r²SCAN's.", "With spin–orbit coupling a gap in r²SCAN is usually too narrow, so it needn't be nearer the real one than the gap without."], "caution": "Some of these results are doubtful; see the notes after them.", "structure": {"cell": {"a": 15.577, "b": 3.743, "c": 7.491, "beta": 102.42}, "sites": [["Ba", "2a", 0, 0, 0], ["Sr", "2c", 0, 0, 0.5], ["Sr", "4i", 0.3309, 0, 0.157], ["Pu", "4i", 0.3262, 0, 0.6667], ["N", "4i", 0.1738, 0, 0.1335], ["N", "4i", 0.1909, 0, 0.6013], ["N", "4i", 0.458, 0, 0.71]], "relaxed_in": "r²SCAN", "starting_structure": "a calculated one from the Alexandria database"}, "values": {"magnetic_order": "antiferromagnetic", "kind_of_order_is_decided_in_this_method": true, "net_moment_μB_per_formula_unit": 0.0, "site_moments_μB": {"Pu": [2.85, -2.85], "N1": [0.08, -0.08], "N2": [0.21, -0.21], "N3": [0.18, -0.18]}, "with_spin_orbit": {"sizes_of_spin_moments_μB": {"Pu": 2.65, "N": {"from": 0.07, "to": 0.19}}}, "without_it_on_the_same_k_points": {"sizes_of_spin_moments_μB": {"Pu": 2.85, "N": {"from": 0.08, "to": 0.21}}}, "list_of_orders": [{"order": "the ground state's order (spins opposed in none of the Pu–Pu pairs at 3.58 Å, none at 6.26 Å, none at 6.39 Å and all at 6.43 Å)", "energy_meV_per_magnetic_atom": -2.7}, {"order": "spins opposed in none of the Pu–Pu pairs at 3.58 Å, all at 6.26 Å, none at 6.39 Å and all at 6.43 Å", "energy_meV_per_magnetic_atom": -1.9}, {"order": "parallel spins", "energy_meV_per_magnetic_atom": 0}, {"order": "spins opposed in none of the Pu–Pu pairs at 3.58 Å, all at 6.26 Å, none at 6.39 Å and none at 6.43 Å", "energy_meV_per_magnetic_atom": 0.6}, {"order": "spins opposed in all of the Pu–Pu pairs at 3.58 Å, none at 6.26 Å, all at 6.39 Å and none at 6.43 Å", "energy_meV_per_magnetic_atom": 14.1}]}, "ground_state": {"method": "r²SCAN", "program": "dft", "energy_above_hull_meV_per_atom": 46}, "notes_on_the_results": {"notes": ["By their coarse meshes of k-points, the list's energies can be several meV off.", "Spins are parallel out to 6.39 Å, and opposed in all of the Pu–Pu pairs at 6.43 Å and in all at 6.53 Å. The spins form (100) layers 2.3 to 5.3 Å apart, two up and two down.", "This is the lowest state found from 14 collinear starts. The list's distances and energies, per Pu, are from rougher runs with fewer k-points, on the structure relaxed from parallel spins. With the full k-points, and relaxed only where that promised a gain, this state lies 2.7 meV per Pu below parallel spins. Relaxing this order promised next to no gain, so its structure is the one to which the parallel start relaxed. The list leaves out further states, from +5.6 up."]}}